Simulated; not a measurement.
{"formula": "EuCu2Sn2", "space_group": "C2/m", "property": "surface energy and work function", "of": {"face": "(4 0 -1)", "termination": "Cu, with EuSn2 at 0.46 Å beneath it as cut"}, "method": {"name": "r²SCAN on a slab", "program": "dft", "known_error": "In our r²SCAN tests on four faces of Fe and Ni, work functions were 0.25 to 1.0 eV too low, and Fe's mean surface energy matched measurement; other magnets' are untested."}, "notes": ["The slab was started in the crystal's magnetic order, and no other was tried at the face.", "The surface stress is rough: in our test on one face of a metal, it went from 0.8 to 1.9 N/m with the mesh and the thickness.", "The moments are sizes, for each element's outermost atoms, however deep those lie. Each is within a sphere whose radius is about 0.4 of its atom's shortest bond, so a change in that bond at the face changes the value by that alone.", "The cut breaks 15.0 Eu–Cu (3.15 to 3.35 Å), 10.0 Eu–Sn (3.66 Å), 5.0 Cu–Sn (2.63 Å) and 2.5 Sn–Sn (3.00 Å) bonds per nm², for the two new faces together.", "The slab is bare and stoichiometric. A learned potential (PET-OMat) chose its cut and starting positions, from which r²SCAN relaxed it. A reconstruction may have been missed, and no other thickness was tried.", "The values leave out spin–orbit coupling.", "The remaining notes are on the crystal's structure and ground state.", "r²SCAN puts Eu's filled 4f levels too high, which narrows the gap of a compound of divalent Eu or closes it, and its volume can be 5% too small.", "r²SCAN can choose the wrong magnetic order in a metal."], "caution": "The crystal's structure or ground state is in some doubt; see the notes after the results.", "structure": {"cell": {"a": 11.139, "b": 4.3, "c": 4.76, "beta": 109.25}, "sites": [["Eu", "2a", 0, 0, 0], ["Cu", "4i", 0.2567, 0, 0.8559], ["Sn", "4i", 0.3587, 0, 0.4302]], "relaxed_in": "r²SCAN", "starting_structure": "a calculated one from the Materials Project", "slab": {"atoms": 20, "thickness_A": 10.8, "surface_cell": {"a": 4.3, "b": 9.56, "gamma": 103.0}}}, "values": {"surface_energy_J_per_m2": 0.71, "work_function_eV": 3.93, "tensile_surface_stress_averaged_over_directions_N_per_m": 0.6, "outer_atoms_move_out_from_slab_middle_A": {"Cu": -0.27}, "moment_within_spheres_of_topmost_atoms_μB": {"Eu": 6.83}, "their_moment_within_spheres_in_the_crystal_μB": {"Eu": 6.8}}, "ground_state": {"method": "r²SCAN", "program": "dft", "energy_above_hull_meV_per_atom": 0, "magnetic_order": "antiferromagnetic"}, "notes_on_the_results": {"notes": ["The remaining notes are on the crystal's structure and ground state.", "Learned potentials relaxed some other structures of this formula and put them higher, and DFT didn't calculate them, so one may still be lower.", "Spin–orbit coupling takes the ground state's density of states at the Fermi level from 0.60 to 0.81 per eV per atom. So large a change may come from a sharp peak, and is then unreliable."]}, "run_times": {"this_property": ["The learned potential PET-OMat, first guess at the structure, which DFT may not use (10 atoms): 11 s on 4 vCPUs (AMD EPYC).", "The learned potential PET-OMat, screening and relaxations of candidate slabs, 3 runs (at most 96 atoms): from 41 s (1 face) to 4.2 min (13 faces) on 16 vCPUs (AMD EPYC), summing to 5.7 min.", "r²SCAN relaxation in a fixed cell, 4 runs (20 atoms, spin-polarised, cell with vacuum): from 64 s (36 k-points, 4 steps) to 2.7 min (81 k-points, 6 steps) on 16 vCPUs (AMD EPYC), summing to 7.8 min.", "r²SCAN single point, 7 runs (spin-polarised): from 48 s (10 atoms, 1,014 k-points) to 2.7 min (20 atoms, 78 k-points, cell with vacuum) on 16 vCPUs (AMD EPYC), summing to 12 min.", "Together these used 6.9 vCPU-hours.", "These runs were for 4 cuts of its faces together."]}}